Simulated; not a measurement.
{"material": "amorphous Si₇₈Mg₂₂ oxide", "nominal_atomic_percent": {"Mg": 7.91, "O": 64.03, "Si": 28.06}, "how_its_cells_were_made": "The learned potential PET-MAD-S 1.6 cooled 6 melts of about 100 atoms (starting temperature 3800 to 4300 K) at 83 to 95 K/ps, with its pressure corrected to DFT's, to 45% of their starting temperature, and then to 300 K in a few ps. VASP, in r²SCAN+rVV10 without spin, then relaxed each glass's atoms and volume at 0 K. Springs kept the hot anions from pairing. So fast a quench leaves more disorder than a real glass has, and the composition may really crystallise or unmix.", "cell": "Number 3 of 6. One cell's values scatter about the glass's.", "atoms_in_the_cell": {"Mg": 8, "O": 64, "Si": 28}, "structure": {"method": "A learned potential's quench, last relaxed in r²SCAN+rVV10 by our DFT code.", "cubic_cell_side_angstrom": 11.431, "positions_angstrom": {"Mg": [[9.37, 0.48, 6.55], [7.22, 2.17, 5.95], [4.58, 2.97, 5.0], [0.75, 11.27, 6.95], [5.19, 2.98, 10.3], [2.82, 4.82, 2.76], [1.2, 2.29, 1.21], [2.72, 1.38, 9.64]], "O": [[6.76, 4.83, 2.48], [0.99, 1.48, 10.91], [10.54, 2.9, 1.36], [10.55, 11.0, 10.11], [9.23, 5.62, 7.24], [1.18, 5.53, 4.32], [3.81, 6.24, 2.12], [5.65, 1.11, 1.66], [6.97, 9.48, 4.27], [7.15, 10.44, 1.88], [8.78, 2.34, 7.19], [10.81, 1.71, 8.69], [3.99, 1.69, 11.07], [10.39, 10.51, 7.48], [1.85, 4.86, 6.92], [2.63, 8.6, 1.66], [2.2, 6.6, 0.06], [1.41, 0.22, 8.77], [4.79, 9.57, 2.88], [7.34, 8.21, 10.93], [2.82, 6.83, 8.3], [7.18, 7.35, 8.48], [6.49, 3.41, 0.15], [9.23, 8.89, 9.26], [4.13, 0.29, 7.8], [9.21, 6.44, 9.78], [5.02, 10.72, 5.59], [7.58, 0.21, 5.75], [2.48, 10.82, 3.15], [7.79, 4.68, 5.11], [6.16, 1.55, 8.98], [6.65, 7.93, 2.02], [8.5, 2.16, 9.84], [11.31, 5.12, 11.39], [7.01, 0.2, 10.99], [10.02, 6.0, 4.83], [1.89, 4.75, 9.72], [10.81, 5.22, 2.49], [3.5, 1.52, 4.64], [8.77, 4.77, 0.75], [6.48, 5.96, 0.18], [3.75, 10.84, 0.87], [1.11, 1.69, 3.43], [5.46, 2.43, 6.64], [2.31, 10.89, 5.97], [4.68, 7.84, 0.2], [10.08, 1.23, 3.4], [2.89, 6.96, 5.74], [5.21, 7.1, 6.89], [3.92, 2.71, 8.75], [8.71, 3.34, 3.11], [8.34, 1.31, 1.44], [6.8, 9.34, 6.86], [3.41, 4.5, 4.68], [10.03, 4.07, 9.04], [8.27, 11.27, 8.69], [0.13, 6.18, 8.44], [3.67, 9.13, 7.28], [11.02, 3.48, 4.57], [11.14, 1.05, 5.75], [7.69, 7.13, 5.86], [3.06, 1.66, 2.03], [1.98, 4.11, 1.04], [6.37, 2.81, 4.23]], "Si": [[7.5, 0.91, 9.64], [9.37, 2.15, 2.29], [6.6, 10.36, 5.6], [7.03, 0.43, 1.15], [6.7, 7.73, 7.0], [3.39, 9.91, 2.16], [1.53, 5.15, 11.29], [10.31, 4.56, 1.1], [9.65, 10.37, 8.89], [8.21, 7.72, 9.66], [7.33, 3.96, 3.7], [7.12, 4.66, 0.88], [3.36, 7.27, 1.03], [3.73, 10.63, 6.59], [11.06, 5.04, 4.08], [9.49, 2.63, 8.62], [6.38, 9.34, 2.78], [4.16, 0.97, 1.02], [11.22, 1.87, 4.4], [2.6, 0.96, 3.51], [10.03, 5.63, 8.65], [4.87, 1.73, 7.92], [1.68, 5.65, 8.36], [3.65, 7.55, 7.07], [2.37, 5.44, 5.48], [0.21, 0.73, 9.71], [8.69, 5.87, 5.76], [6.25, 7.51, 0.49]]}}, "density": {"method": "The volume that VASP's r²SCAN+rVV10 gave after the learned potential's quench.", "known_error": "It was 4% from the measured density (root mean square) in 45 oxide glasses and dense films.", "g_per_cm3": 2.23}, "thermal_conductivity": {"method": "Calculated by the harmonic theory of Allen and Feldman, in r²SCAN+rVV10 without spin, by our plane-wave PAW DFT code. That relaxed the cell's atoms again at its volume, to 0.003 eV/Å, and found its force constants by perturbation theory, at 500 eV and Γ. They were interpolated to 4×4×4 wavevectors, with the long-ranged forces of the Born charges. A mode's diffusivity sums its couplings to the others by the heat flux, and we gave that sum's delta function a Gaussian's standard deviation of 1.5 meV, which is four spacings of the lower half of the modes. The modes have Bose–Einstein statistics, and the structure is frozen at every temperature. Anharmonicity, the long free paths of sound waves, any electrons' heat and a film's interfaces are left out.", "known_error": "It usually reads low, and it failed its check on films. For about 55 bulk oxide glasses at room temperature, it gave a median 0.8 of the measured value, and 0.65 to 1.1 for eight in ten. About a quarter of those were measured as diffusivities, which we multiplied by our own heat capacities. For 19 oxide and nitride films the median was 0.8 too, but that range was 0.5 to 1.6, and it predicted the changes between one laboratory's films no better than assuming none. In–Zn and In–Ga–Zn oxides read 0.45 to 0.75, and no oxide of Hf or Zr could be checked. Other temperatures are nearly unchecked, and the cold values can be much lower still, as Si₃N₄'s was at 100 K.", "at_300_k_w_per_m_k": 0.872, "along_x_y_and_z_at_300_k_w_per_m_k": [0.978, 0.806, 0.833], "by_temperature_w_per_m_k": {"100 K": 0.437, "150 K": 0.607, "200 K": 0.725, "250 K": 0.81, "300 K": 0.872, "400 K": 0.957, "500 K": 1.01, "600 K": 1.04}}, "dielectric_response": {"method": "Perturbation theory in r²SCAN+rVV10 by our DFT code, on a shifted 2×2×2 mesh, with the ions' part from the harmonic modes at Γ. One soft mode can dominate that part in a cell.", "known_error": "These weren't themselves checked against measurements. In 356 oxide cells both constants were a median 2% above those of a method in VASP, whose static constant erred by about 25% against measured oxides. That one was 1.6 to 1.8 times too high for five of nine films with much La or Zr, and only 0.4 to 0.6 of the four highest measured constants, those of Nb₂O₅, SrTa₂O₆, LaLuO₃ and a bismuth borate.", "electronic_dielectric_constant": 2.17, "static_dielectric_constant": 4.37, "mean_born_charges_e": {"Mg": 1.92, "O": -1.61, "Si": 3.13}}, "run_times": ["r²SCAN+rVV10 relaxation, perturbation theory with a field and Allen–Feldman sums in our DFT code (100 atoms): 435 s on 16 vCPUs (AMD EPYC)."]}